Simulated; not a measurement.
{"formula": "C16H14F3NO3", "space_group": "P-1", "property": "spin–orbit splittings at the band edges", "method": {"name": "r²SCAN with spin–orbit coupling", "program": "dft", "known_error": "In our tests on 11 semiconductors with no atom heavier than tellurium, r²SCAN's split-off energies were typically 5% under the measured ones (in Carrier and Wei, arXiv:cond-mat/0403409), while its gaps are usually too narrow, and its spin splittings have had only one test against measurement (Sakano et al., arXiv:1205.3005)."}, "notes": ["The bands, and so the gap, were made self-consistent with spin–orbit coupling, with no atom moved.", "The crystal has an inversion, which with time reversal keeps every level twofold, so no band's spins are split.", "Coordinates of k are in the reciprocal axes of the conventional cell.", "The remaining notes are on the crystal's structure and ground state.", "In a crystal of molecules, the gap in r²SCAN+rVV10 was typically 35 to 45% narrower than by G₀W₀ in our tests."], "structure": {"cell": {"a": 5.372, "b": 10.62, "c": 13.044, "alpha": 110.55, "beta": 100.18, "gamma": 92.35}, "sites": [["C", "2i", -0.0123, 0.2024, 0.3336], ["C", "2i", 0.0058, 0.6501, 0.2683], ["C", "2i", 0.0065, 0.1835, 0.4325], ["C", "2i", 0.0171, 0.2735, 0.8867], ["C", "2i", 0.1009, 0.2736, 0.7919], ["C", "2i", 0.1101, 0.7612, 0.4683], ["C", "2i", 0.1571, 0.1189, 0.2747], ["C", "2i", 0.1766, 0.6486, 0.0814], ["C", "2i", 0.1955, 0.5683, 0.2331], ["C", "2i", 0.2237, 0.5323, 0.4111], ["C", "2i", 0.2681, 0.0538, 0.3409], ["C", "2i", 0.2801, 0.5687, 0.1384], ["C", "2i", 0.3049, 0.7525, 0.9625], ["C", "2i", 0.3058, 0.4858, 0.2994], ["C", "2i", 0.3322, 0.6779, 0.4857], ["C", "2i", 0.4619, 0.9578, 0.3289], ["H", "2i", 0.1001, 0.2131, 0.9325], ["H", "2i", 0.1298, 0.7306, 0.6934], ["H", "2i", 0.165, 0.844, 0.4426], ["H", "2i", 0.1948, 0.1086, 0.1938], ["H", "2i", 0.2499, 0.2134, 0.7634], ["H", "2i", 0.2378, 0.3787, 0.2533], ["H", "2i", 0.2533, 0.4606, 0.4535], ["H", "2i", 0.3881, 0.6892, 0.5732], ["H", "2i", 0.3772, 0.8528, 0.3014], ["H", "2i", 0.4313, 0.5098, 0.11], ["H", "2i", 0.4029, 0.0206, 0.5924], ["H", "2i", 0.4333, 0.0334, 0.7329], ["H", "2i", 0.4985, 0.7094, 0.4597], ["H", "2i", 0.5132, 0.4959, 0.3117], ["O", "2i", 0.0497, 0.462, 0.6112], ["O", "2i", 0.1755, 0.0912, 0.4371], ["O", "2i", 0.2776, 0.6411, 0.9873], ["N", "2i", 0.0771, 0.3374, 0.6298], ["F", "2i", 0.0826, 0.7865, 0.9191], ["F", "2i", 0.4179, 0.862, 0.0513], ["F", "2i", 0.4492, 0.7279, 0.8858]], "relaxed_in": "r²SCAN+rVV10", "starting_structure": "a measured one from the Crystallography Open Database"}, "values": {"r²SCAN_gap_without_the_coupling_eV": 3.58, "r²SCAN_gap_with_the_coupling_eV": 3.58, "valence_top_at": "near k = (0.13, −0.21, 0.5)", "conduction_bottom_at": "zone-boundary point k = (0.5, 0.5, −0.5)", "valence_spin_splitting_meV": 0, "valence_spin_splitting_coefficient_α_eV_Å": 0, "conduction_spin_splitting_meV": 0, "conduction_spin_splitting_coefficient_α_eV_Å": 0}, "ground_state": {"method": "r²SCAN+rVV10", "program": "dft", "energy_above_hull_meV_per_atom": 324, "magnetic_order": "none"}, "notes_on_the_results": {"notes": ["Without the coupling, neither edge is a threefold level that lies clear of the other bands, so no split-off energy is given.", "The remaining notes are on the crystal's structure and ground state.", "Its volume ends 5% smaller than in the measured structure from which it began. The calculation leaves out thermal and zero-point expansion."]}, "run_times": {"this_property": ["r²SCAN single point, 2 runs (74 atoms): 19 s (16 k-points) and 50 s (63 k-points) on 16 vCPUs (Intel Xeon).", "r²SCAN single point with band energies, 2 runs (74 atoms, 16 k-points): 26 s (bands at 87 k-points) and 43 s (bands at 46 k-points) on 16 vCPUs.", "r²SCAN+SOC single point with band energies (74 atoms, 16 k-points, with a search for the band edges over many further k-points): 71 s on 16 vCPUs (Intel Xeon).", "Together these used 56 vCPU-minutes."]}}